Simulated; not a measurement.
{"formula": "CsCeCo2Cl8", "space_group": "R-3", "property": "refractive index and optical absorption", "method": {"name": "r²SCAN+U+rVV10 by independent particles, moved to HSE06's gap, without excitons, local fields, phonons or spin–orbit coupling", "program": "dft", "known_error": "We have no test on magnets, and in our tests on 54 other crystals with direct gaps over 1.2 eV, it missed the refractive index measured below the gap by 3% on average."}, "notes": ["Spin–orbit coupling, which is left out, splits a partly filled f shell, and may change the gap and this spectrum markedly.", "The onsets share the error of HSE06's gap. In our tests on 44 magnetic insulators of 3d metals, HSE06 missed the measured gap, mostly an edge of absorption, by 0.7 eV on average, and was usually too wide.", "Coordinates of k are in the reciprocal axes of the conventional cell.", "The remaining notes are on the crystal's structure and ground state.", "r²SCAN leaves the 4f electron of trivalent Ce at the Fermi level, which can make an insulator a metal. A partly filled 4f shell has several states in r²SCAN, and a calculation can end in one that is up to 0.1 eV per atom above the lowest.", "Beside the open 4f shell of trivalent Ce, Eu or Yb, the gap in r²SCAN+U+rVV10 usually opens at the 4f levels, and was 4 to 8 times too narrow in our tests on five oxides.", "r²SCAN+U+rVV10 can choose the wrong magnetic order, or give one to a crystal that really has none."], "caution": "The crystal's structure or ground state is in some doubt; see the notes after the results.", "structure": {"cell": {"a": 6.476, "c": 27.827}, "sites": [["Cs", "3a", 0, 0, 0], ["Ce", "3b", 0, 0, 0.5], ["Co", "6c", 0, 0, 0.2536], ["Cl", "6c", 0, 0, 0.3327], ["Cl", "18f", 0.0201, 0.3413, 0.776]], "relaxed_in": "r²SCAN+U+rVV10 (U = 2.3 eV on Co)", "starting_structure": "a calculated one from the Alexandria database"}, "values": {"refractive_index_at_long_wavelengths": 1.66, "electronic_permittivity": 2.75, "refractive_index_at_589_nm": 1.68, "refractive_index_at_589_nm_by_polarisation": {"across c": 1.67, "along c": 1.69}, "birefringence_at_long_wavelengths": 0.02, "birefringence_at_589_nm": 0.022, "abbe_number": 58, "onset_of_direct_absorption_at_1_per_μm_eV": 5.89, "onset_above_band_gap_eV": 1.69, "onset_of_direct_absorption_at_10_per_μm_eV": 6.46, "direct_absorption_at_589_nm_per_μm": 0, "efficiency_of_an_ideal_solar_cell_0.5_μm_thick_by_direct_absorption_percent": 0.0}, "ground_state": {"method": "r²SCAN+U+rVV10", "program": "dft", "energy_above_hull_meV_per_atom": 77, "magnetic_order": "ferromagnetic", "kind_of_order_is_decided_in_this_method": false}, "notes_on_the_results": {"notes": ["Every transition is moved up by 3.06 eV, which makes the least direct gap 4.27 eV, as in HSE06. The band gap in HSE06 is 4.21 eV, and without phonons nothing is absorbed between the two.", "The transition across r²SCAN+U+rVV10's least direct gap, at the zone-boundary point k = (0.5, 0, 0.5), is forbidden or nearly so: its Kane energy 2|p|²/m is under 0.01 eV. No transition at that point up to 3.0 eV higher has a mean Kane energy of 1 eV.", "Direct absorption that is under 1 per μm, but can still matter in a thick piece, begins at the least direct gap of 4.27 eV.", "Some polarisation reaches 1 per μm at 5.85 eV, and at 6.06 eV all of them do, a spread of 0.20 eV. By axis, it is first reached at 5.96 eV across c and 5.85 eV along c. In between, the strongest absorption falls back to 1.1 per μm, at 5.97 eV.", "Up to 11 eV, the mean ε₂, smoothed by 0.1 eV, has peaks of 2.2 at 9.2 eV and 2.9 at 10.6 eV.", "The shift exceeds the gap that it corrects, so the strength of the absorption near the edge is uncertain. Where that absorption is strong, the index is uncertain too, even at long wavelengths. In a magnet one shift for all transitions is crude, and those within an ion's own shell, which colour many such crystals, are missing. r²SCAN+U+rVV10 misplaces the f levels of Ce, so the transitions from or to them are unreliable.", "The remaining notes are on the crystal's structure and ground state.", "The crystal's relaxation moved far from the starting structure.", "The magnetic order is undecided, since the lowest states are too close to rank with confidence."]}, "run_times": {"this_property": ["HSE06 single point with band energies (12 atoms, 25 k-points, bands at 3 k-points, spin-polarised): 1.7 min on 16 vCPUs (Intel Xeon).", "r²SCAN+U+rVV10 single point with independent-particle optics, 2 runs (12 atoms, 256 k-points, spin-polarised): 2.7 min (1 k-point for the optics, 41 empty bands) and 24 min (83 empty bands, k·p interpolation between the k-points) on 16 vCPUs (Intel Xeon).", "Together these used 7.5 vCPU-hours."]}}